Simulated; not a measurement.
{"formula": "Y2Ag3SnS6", "space_group": "C2/m", "property": "Mössbauer parameters", "of": {"nucleus": "119Sn"}, "method": {"name": "r²SCAN", "program": "dft", "known_error": "In our tests its isomer shifts missed 27 measured ones by 0.12 mm/s on average, and its splittings were typically a quarter off, and too large for tin(II)."}, "notes": ["The parameters are for atoms at rest. Velocities are for the γ ray of 23.87 keV. The splitting has the sign of eQVzz, for the excited level's tabulated quadrupole moment Q of −132 mb (Stone, IAEA, INDC(NDS)-0833, 2021).", "The isomer shift is against CaSnO₃ or SnO₂, from the density at the nucleus by a straight line that is fitted to the measured shifts of 27 sites. How well it ranks similar crystals hasn't been tested.", "Spin–orbit coupling is left out, which can move the gradients at and beside Sn. In our tests it moved some heavy elements' by next to nothing, and Bi's in Bi₂Se₃ by over half."], "values": {"sites": {"Sn": {"isomer_shift_mm_per_s": 2.85, "quadrupole_splitting_mm_per_s": -0.13, "Vzz_1e21_V_per_m2": 1.56, "asymmetry": 0.17, "Vzz_axis": "at 84° to its shortest bond (to S)"}}}, "structure": {"cell": {"a": 17.397, "b": 3.932, "c": 7.583, "beta": 100.49}, "sites": [["Ag", "2a", 0, 0, 0], ["Ag", "4i", 0.3237, 0, 0.6627], ["Y", "4i", 0.3349, 0, 0.1642], ["Sn", "2c", 0, 0, 0.5], ["S", "4i", 0.1596, 0, 0.5813], ["S", "4i", 0.1736, 0, 0.0879], ["S", "4i", 0.4973, 0, 0.2442]], "relaxed_in": "r²SCAN", "starting_structure": "a calculated one from the Alexandria database"}, "ground_state": {"method": "r²SCAN", "program": "dft", "energy_above_hull_meV_per_atom": 53, "magnetic_order": "none"}, "notes_on_the_results": {"notes": ["By Löwdin's projections, Sn's valence shell holds 1.62 s and 1.77 p electrons, of which the p orbital along the axis of Vzz holds 0.58 electrons, and the two across it 0.59 each on average. These counts move charge from anions to cations, so they compare only between sites with like neighbours, and to about 0.03 electron. In our tests an imbalance of under 0.2 electron followed the gradient poorly. In a few test crystals an s electron was worth about +3.6 mm/s of shift, and a p electron −0.4.", "The remaining notes are on the crystal's structure and ground state.", "The ground state's Fermi level lies about 0.9 eV below a gap of about 0.9 eV, with 1 hole between them for every 12 atoms."]}, "run_times": {"this_property": ["r²SCAN single point with electric field gradients, 2 runs (12 atoms): 13 s (392 k-points) and 20 s (756 k-points) on 16 vCPUs (AMD EPYC).", "r²SCAN single point (12 atoms, 392 k-points): 19 s on 16 vCPUs (AMD EPYC).", "Together these used 14 vCPU-minutes."]}}